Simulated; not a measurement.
{"series": "Core levels after adsorption of SiMe3(NMe2) on the close-packed faces of bare metals", "what_changes": "the metal", "about": "These values are gathered from the members' own records, and the series may have further members that aren't given here. A pair of members is compared in the methods that have both. The methods disagree on it if two put it in opposite orders, each by more than any stated margin, and it's otherwise too close to tell if one is within that margin. Signs are counted likewise. A percentage is null where the mean size is within the margin. Agreement between methods doesn't show that they're right.", "quantities": [{"quantity": "Si 2p3/2 binding energy from the Fermi level, in eV", "methods_and_checks": ["Plane-wave PAW DFT in VASP 6.6.1, as the difference of total energies with and without a core hole, corrected on a surface for the hole's periodic images. Each functional takes the same structure, which r²SCAN+rVV10 in our DFT code relaxed, mostly from a learned potential's proposal. Each element's binding energies are tied to one measured line, so the functionals' agreement on their size shows little, and it's their changes between members that test them. The runs have a frozen core, and on our test molecules r²SCAN's 2p shifts of Al, Si, P and S were on average 6 to 7% larger than all-electron PySCF's, by up to 0.6 eV, and some metals' were off by as large a share or more. A small shift whose initial- and final-state parts nearly cancel can be off by a larger one. A member with unlike atoms of an element gives the sort that its note names. Unless the quantity names an element, that atom can be of another element from one member to the next, as the one that binds comes first. Outside metals each face has its own zero, its vacuum level, so a change of binding energy between faces includes that of their potentials, and spectra wouldn't show it as it stands. Members can differ in their site and coverage, and their own records have the known errors."], "members": [{"member": "bare Al(111)", "note": "2p3/2 of Si in SiMe3(NMe2), bonded to N and 3 C; its own record has a doubt; its sort is unchecked against measurements. With a hole in every cell the work function is under 2 eV, so the species probably draws too many electrons.", "r²SCAN": 101.93, "RPBE": 101.87, "PBEsol": 101.84}, {"member": "bare Co(0001)", "note": "2p3/2 of Si in SiMe3(NMe2), bonded to N and 3 C; its own record has a doubt; its sort is unchecked against measurements. With a hole in every cell the work function is under 2 eV, so the species probably draws too many electrons.", "r²SCAN": 101.04, "RPBE": 101.06, "PBEsol": 100.94}, {"member": "bare Cu(111)", "note": "2p3/2 of Si in SiMe3(NMe2), bonded to N and 3 C; its own record has a doubt; its sort is unchecked against measurements. With a hole in every cell the work function is under 2 eV, so the species probably draws too many electrons.", "r²SCAN": 101.06, "RPBE": 101.06, "PBEsol": 100.93}, {"member": "bare Mo(110)", "note": "2p3/2 of Si in SiMe3(NMe2), bonded to N and 3 C; its own record has a doubt; its sort is unchecked against measurements. With a hole in every cell the work function is under 2 eV, so the species probably draws too many electrons.", "r²SCAN": 101.46, "RPBE": 101.39, "PBEsol": 101.31}, {"member": "bare Ru(0001)", "note": "2p3/2 of Si in SiMe3(NMe2), bonded to N and 3 C; its own record has a doubt; its sort is unchecked against measurements. With a hole in every cell the work function is under 2 eV, so the species probably draws too many electrons.", "r²SCAN": 101.15, "RPBE": 101.09, "PBEsol": 100.99}, {"member": "bare Rh(111)", "note": "2p3/2 of Si in SiMe3(NMe2), bonded to N and 3 C; its own record has a doubt; its sort is unchecked against measurements. With a hole in every cell the work function is under 2 eV, so the species probably draws too many electrons.", "r²SCAN": 101.03, "RPBE": 100.98, "PBEsol": 100.86}, {"member": "bare Pd(111)", "note": "2p3/2 of Si in SiMe3(NMe2), bonded to N and 3 C; its sort is unchecked against measurements", "r²SCAN": 100.67, "RPBE": 100.65, "PBEsol": 100.55}, {"member": "bare Ta(110)", "note": "2p3/2 of Si in SiMe3(NMe2), bonded to N and 3 C; its sort is unchecked against measurements", "r²SCAN": 101.36, "RPBE": 101.32, "PBEsol": 101.27}, {"member": "bare W(110)", "note": "2p3/2 of Si in SiMe3(NMe2), bonded to N and 3 C; its sort is unchecked against measurements", "r²SCAN": 101.31, "RPBE": 101.28, "PBEsol": 101.22}, {"member": "bare Ir(111)", "note": "2p3/2 of Si in SiMe3(NMe2), bonded to N and 3 C; its sort is unchecked against measurements", "r²SCAN": 100.78, "RPBE": 100.79, "PBEsol": 100.7}, {"member": "bare Pt(111)", "note": "2p3/2 of Si in SiMe3(NMe2), bonded to N and 3 C; its sort is unchecked against measurements", "r²SCAN": 100.58, "RPBE": 100.6, "PBEsol": 100.51}], "agreement": {"margin": 0.1, "all methods": {"on_each_member's_sign": {"agree": 11, "disagree": 0}, "on_each_pair's_order": {"agree": 46, "disagree": 0, "too_close_to_tell": 9}}, "RPBE against r²SCAN": {"on_each_member's_sign": {"agree": 11, "disagree": 0}, "on_each_pair's_order": {"agree": 47, "disagree": 0, "too_close_to_tell": 8}, "mean_difference": -0.0255, "mean_absolute_difference_as_percent_of_the_mean_size": 0.0, "mean_absolute_difference_in_changes_between_members_as_percent_of_their_mean_size": 8.9}, "PBEsol against r²SCAN": {"on_each_member's_sign": {"agree": 11, "disagree": 0}, "on_each_pair's_order": {"agree": 46, "disagree": 0, "too_close_to_tell": 9}, "mean_difference": -0.114, "mean_absolute_difference_as_percent_of_the_mean_size": 0.1, "mean_absolute_difference_in_changes_between_members_as_percent_of_their_mean_size": 9.0}}}, {"quantity": "shift from free SiMe3(NMe2)'s Si bonded to N and 3 C, in eV", "methods_and_checks": ["Plane-wave PAW DFT in VASP 6.6.1, as the difference of total energies with and without a core hole, corrected on a surface for the hole's periodic images. Each functional takes the same structure, which r²SCAN+rVV10 in our DFT code relaxed, mostly from a learned potential's proposal. Each element's binding energies are tied to one measured line, so the functionals' agreement on their size shows little, and it's their changes between members that test them. The runs have a frozen core, and on our test molecules r²SCAN's 2p shifts of Al, Si, P and S were on average 6 to 7% larger than all-electron PySCF's, by up to 0.6 eV, and some metals' were off by as large a share or more. A small shift whose initial- and final-state parts nearly cancel can be off by a larger one. A member with unlike atoms of an element gives the sort that its note names. Unless the quantity names an element, that atom can be of another element from one member to the next, as the one that binds comes first. Outside metals each face has its own zero, its vacuum level, so a change of binding energy between faces includes that of their potentials, and spectra wouldn't show it as it stands. Members can differ in their site and coverage, and their own records have the known errors."], "members": [{"member": "bare Al(111)", "note": "2p3/2 of Si in SiMe3(NMe2), bonded to N and 3 C; counted from free SiMe3(NMe2)'s Si bonded to N and 3 C; its own record has a doubt; its sort is unchecked against measurements. With a hole in every cell the work function is under 2 eV, so the species probably draws too many electrons.", "r²SCAN": 0.15, "RPBE": 0.05, "PBEsol": 0.08}, {"member": "bare Co(0001)", "note": "2p3/2 of Si in SiMe3(NMe2), bonded to N and 3 C; counted from free SiMe3(NMe2)'s Si bonded to N and 3 C; its own record has a doubt; its sort is unchecked against measurements. With a hole in every cell the work function is under 2 eV, so the species probably draws too many electrons.", "r²SCAN": 0.2, "RPBE": 0.05, "PBEsol": 0.19}, {"member": "bare Cu(111)", "note": "2p3/2 of Si in SiMe3(NMe2), bonded to N and 3 C; counted from free SiMe3(NMe2)'s Si bonded to N and 3 C; its own record has a doubt; its sort is unchecked against measurements. With a hole in every cell the work function is under 2 eV, so the species probably draws too many electrons.", "r²SCAN": 0.06, "RPBE": -0.12, "PBEsol": 0.0}, {"member": "bare Mo(110)", "note": "2p3/2 of Si in SiMe3(NMe2), bonded to N and 3 C; counted from free SiMe3(NMe2)'s Si bonded to N and 3 C; its own record has a doubt; its sort is unchecked against measurements. With a hole in every cell the work function is under 2 eV, so the species probably draws too many electrons.", "r²SCAN": 0.24, "RPBE": 0.05, "PBEsol": 0.19}, {"member": "bare Ru(0001)", "note": "2p3/2 of Si in SiMe3(NMe2), bonded to N and 3 C; counted from free SiMe3(NMe2)'s Si bonded to N and 3 C; its own record has a doubt; its sort is unchecked against measurements. With a hole in every cell the work function is under 2 eV, so the species probably draws too many electrons.", "r²SCAN": 0.34, "RPBE": 0.17, "PBEsol": 0.31}, {"member": "bare Rh(111)", "note": "2p3/2 of Si in SiMe3(NMe2), bonded to N and 3 C; counted from free SiMe3(NMe2)'s Si bonded to N and 3 C; its own record has a doubt; its sort is unchecked against measurements. With a hole in every cell the work function is under 2 eV, so the species probably draws too many electrons.", "r²SCAN": 0.31, "RPBE": 0.16, "PBEsol": 0.29}, {"member": "bare Pd(111)", "note": "2p3/2 of Si in SiMe3(NMe2), bonded to N and 3 C; counted from free SiMe3(NMe2)'s Si bonded to N and 3 C; its sort is unchecked against measurements", "r²SCAN": 0.09, "RPBE": -0.06, "PBEsol": 0.08}, {"member": "bare Ta(110)", "note": "2p3/2 of Si in SiMe3(NMe2), bonded to N and 3 C; counted from free SiMe3(NMe2)'s Si bonded to N and 3 C; its sort is unchecked against measurements", "r²SCAN": 0.4, "RPBE": 0.19, "PBEsol": 0.29}, {"member": "bare W(110)", "note": "2p3/2 of Si in SiMe3(NMe2), bonded to N and 3 C; counted from free SiMe3(NMe2)'s Si bonded to N and 3 C; its sort is unchecked against measurements", "r²SCAN": 0.37, "RPBE": 0.17, "PBEsol": 0.28}, {"member": "bare Ir(111)", "note": "2p3/2 of Si in SiMe3(NMe2), bonded to N and 3 C; counted from free SiMe3(NMe2)'s Si bonded to N and 3 C; its sort is unchecked against measurements", "r²SCAN": 0.49, "RPBE": 0.35, "PBEsol": 0.49}, {"member": "bare Pt(111)", "note": "2p3/2 of Si in SiMe3(NMe2), bonded to N and 3 C; counted from free SiMe3(NMe2)'s Si bonded to N and 3 C; its sort is unchecked against measurements", "r²SCAN": 0.51, "RPBE": 0.35, "PBEsol": 0.49}], "agreement": {"margin": 0.1, "all methods": {"on_each_member's_sign": {"agree": 6, "disagree": 0, "too_close_to_tell": 5}, "on_each_pair's_order": {"agree": 34, "disagree": 0, "too_close_to_tell": 21}}, "RPBE against r²SCAN": {"on_each_member's_sign": {"agree": 6, "disagree": 0, "too_close_to_tell": 5}, "on_each_pair's_order": {"agree": 39, "disagree": 0, "too_close_to_tell": 16}, "mean_difference": -0.164, "mean_absolute_difference_as_percent_of_the_mean_size": 57.0, "mean_absolute_difference_in_changes_between_members_as_percent_of_their_mean_size": 19.6}, "PBEsol against r²SCAN": {"on_each_member's_sign": {"agree": 8, "disagree": 0, "too_close_to_tell": 3}, "on_each_pair's_order": {"agree": 34, "disagree": 0, "too_close_to_tell": 21}, "mean_difference": -0.0427, "mean_absolute_difference_as_percent_of_the_mean_size": 14.9, "mean_absolute_difference_in_changes_between_members_as_percent_of_their_mean_size": 23.0}}}, {"quantity": "N 1s binding energy from the Fermi level, in eV", "methods_and_checks": ["Plane-wave PAW DFT in VASP 6.6.1, as the difference of total energies with and without a core hole, corrected on a surface for the hole's periodic images. Each functional takes the same structure, which r²SCAN+rVV10 in our DFT code relaxed, mostly from a learned potential's proposal. Each element's binding energies are tied to one measured line, so the functionals' agreement on their size shows little, and it's their changes between members that test them. The runs have a frozen core, and on our test molecules r²SCAN's 2p shifts of Al, Si, P and S were on average 6 to 7% larger than all-electron PySCF's, by up to 0.6 eV, and some metals' were off by as large a share or more. A small shift whose initial- and final-state parts nearly cancel can be off by a larger one. A member with unlike atoms of an element gives the sort that its note names. Unless the quantity names an element, that atom can be of another element from one member to the next, as the one that binds comes first. Outside metals each face has its own zero, its vacuum level, so a change of binding energy between faces includes that of their potentials, and spectra wouldn't show it as it stands. Members can differ in their site and coverage, and their own records have the known errors."], "members": [{"member": "bare Al(111)", "note": "1s of N in SiMe3(NMe2), bonded to 2 C and Si, and to Al of the surface; its own record has a doubt; its sort is unchecked against measurements. With a hole in every cell the work function is under 2 eV, so the species probably draws too many electrons.", "r²SCAN": 400.14, "RPBE": 400.09, "PBEsol": 400.19}, {"member": "bare Co(0001)", "note": "1s of N in SiMe3(NMe2), bonded to 2 C and Si, and to Co of the surface; its sort is unchecked against measurements", "r²SCAN": 399.12, "RPBE": 399.18, "PBEsol": 399.23}, {"member": "bare Cu(111)", "note": "1s of N in SiMe3(NMe2), bonded to 2 C and Si, and to Cu of the surface; its own record has a doubt; its sort is unchecked against measurements. With a hole in every cell the work function is under 2 eV, so the species probably draws too many electrons.", "r²SCAN": 399.0, "RPBE": 399.03, "PBEsol": 399.06}, {"member": "bare Mo(110)", "note": "1s of N in SiMe3(NMe2), bonded to 2 C and Si, and to Mo of the surface; its sort is unchecked against measurements", "r²SCAN": 399.69, "RPBE": 399.66, "PBEsol": 399.74}, {"member": "bare Ru(0001)", "note": "1s of N in SiMe3(NMe2), bonded to 2 C and Si, and to Ru of the surface; its sort is unchecked against measurements", "r²SCAN": 399.37, "RPBE": 399.36, "PBEsol": 399.43}, {"member": "bare Rh(111)", "note": "1s of N in SiMe3(NMe2), bonded to 2 C and Si, and to Rh of the surface; its sort is unchecked against measurements", "r²SCAN": 399.26, "RPBE": 399.26, "PBEsol": 399.31}, {"member": "bare Pd(111)", "note": "1s of N in SiMe3(NMe2), bonded to 2 C and Si, and to Pd of the surface; its sort is unchecked against measurements", "r²SCAN": 398.74, "RPBE": 398.77, "PBEsol": 398.84}, {"member": "bare Ta(110)", "note": "1s of N in SiMe3(NMe2), bonded to 2 C and Si, and to Ta of the surface; its sort is unchecked against measurements", "r²SCAN": 399.72, "RPBE": 399.7, "PBEsol": 399.8}, {"member": "bare W(110)", "note": "1s of N in SiMe3(NMe2), bonded to 2 C and Si, and to W of the surface; its sort is unchecked against measurements", "r²SCAN": 399.62, "RPBE": 399.62, "PBEsol": 399.72}, {"member": "bare Ir(111)", "note": "1s of N in SiMe3(NMe2), bonded to 2 C and Si, and to Ir of the surface; its sort is unchecked against measurements", "r²SCAN": 399.08, "RPBE": 399.12, "PBEsol": 399.21}, {"member": "bare Pt(111)", "note": "1s of N in SiMe3(NMe2), bonded to 2 C and Si, and to Pt of the surface; its sort is unchecked against measurements", "r²SCAN": 398.86, "RPBE": 398.92, "PBEsol": 399.01}], "agreement": {"margin": 0.1, "all methods": {"on_each_member's_sign": {"agree": 11, "disagree": 0}, "on_each_pair's_order": {"agree": 46, "disagree": 0, "too_close_to_tell": 9}}, "RPBE against r²SCAN": {"on_each_member's_sign": {"agree": 11, "disagree": 0}, "on_each_pair's_order": {"agree": 48, "disagree": 0, "too_close_to_tell": 7}, "mean_difference": 0.01, "mean_absolute_difference_as_percent_of_the_mean_size": 0.0, "mean_absolute_difference_in_changes_between_members_as_percent_of_their_mean_size": 8.7}, "PBEsol against r²SCAN": {"on_each_member's_sign": {"agree": 11, "disagree": 0}, "on_each_pair's_order": {"agree": 47, "disagree": 0, "too_close_to_tell": 8}, "mean_difference": 0.0855, "mean_absolute_difference_as_percent_of_the_mean_size": 0.0, "mean_absolute_difference_in_changes_between_members_as_percent_of_their_mean_size": 8.1}}}, {"quantity": "shift from free SiMe3(NMe2)'s N bonded to 2 C and Si, in eV", "methods_and_checks": ["Plane-wave PAW DFT in VASP 6.6.1, as the difference of total energies with and without a core hole, corrected on a surface for the hole's periodic images. Each functional takes the same structure, which r²SCAN+rVV10 in our DFT code relaxed, mostly from a learned potential's proposal. Each element's binding energies are tied to one measured line, so the functionals' agreement on their size shows little, and it's their changes between members that test them. The runs have a frozen core, and on our test molecules r²SCAN's 2p shifts of Al, Si, P and S were on average 6 to 7% larger than all-electron PySCF's, by up to 0.6 eV, and some metals' were off by as large a share or more. A small shift whose initial- and final-state parts nearly cancel can be off by a larger one. A member with unlike atoms of an element gives the sort that its note names. Unless the quantity names an element, that atom can be of another element from one member to the next, as the one that binds comes first. Outside metals each face has its own zero, its vacuum level, so a change of binding energy between faces includes that of their potentials, and spectra wouldn't show it as it stands. Members can differ in their site and coverage, and their own records have the known errors."], "members": [{"member": "bare Al(111)", "note": "1s of N in SiMe3(NMe2), bonded to 2 C and Si, and to Al of the surface; counted from free SiMe3(NMe2)'s N bonded to 2 C and Si; its own record has a doubt; its sort is unchecked against measurements. With a hole in every cell the work function is under 2 eV, so the species probably draws too many electrons.", "r²SCAN": 0.47, "RPBE": 0.36, "PBEsol": 0.4}, {"member": "bare Co(0001)", "note": "1s of N in SiMe3(NMe2), bonded to 2 C and Si, and to Co of the surface; counted from free SiMe3(NMe2)'s N bonded to 2 C and Si; its sort is unchecked against measurements", "r²SCAN": 0.41, "RPBE": 0.27, "PBEsol": 0.45}, {"member": "bare Cu(111)", "note": "1s of N in SiMe3(NMe2), bonded to 2 C and Si, and to Cu of the surface; counted from free SiMe3(NMe2)'s N bonded to 2 C and Si; its own record has a doubt; its sort is unchecked against measurements. With a hole in every cell the work function is under 2 eV, so the species probably draws too many electrons.", "r²SCAN": 0.12, "RPBE": -0.05, "PBEsol": 0.1}, {"member": "bare Mo(110)", "note": "1s of N in SiMe3(NMe2), bonded to 2 C and Si, and to Mo of the surface; counted from free SiMe3(NMe2)'s N bonded to 2 C and Si; its sort is unchecked against measurements", "r²SCAN": 0.59, "RPBE": 0.41, "PBEsol": 0.59}, {"member": "bare Ru(0001)", "note": "1s of N in SiMe3(NMe2), bonded to 2 C and Si, and to Ru of the surface; counted from free SiMe3(NMe2)'s N bonded to 2 C and Si; its sort is unchecked against measurements", "r²SCAN": 0.69, "RPBE": 0.53, "PBEsol": 0.72}, {"member": "bare Rh(111)", "note": "1s of N in SiMe3(NMe2), bonded to 2 C and Si, and to Rh of the surface; counted from free SiMe3(NMe2)'s N bonded to 2 C and Si; its sort is unchecked against measurements", "r²SCAN": 0.66, "RPBE": 0.53, "PBEsol": 0.71}, {"member": "bare Pd(111)", "note": "1s of N in SiMe3(NMe2), bonded to 2 C and Si, and to Pd of the surface; counted from free SiMe3(NMe2)'s N bonded to 2 C and Si; its sort is unchecked against measurements", "r²SCAN": 0.29, "RPBE": 0.16, "PBEsol": 0.35}, {"member": "bare Ta(110)", "note": "1s of N in SiMe3(NMe2), bonded to 2 C and Si, and to Ta of the surface; counted from free SiMe3(NMe2)'s N bonded to 2 C and Si; its sort is unchecked against measurements", "r²SCAN": 0.87, "RPBE": 0.67, "PBEsol": 0.79}, {"member": "bare W(110)", "note": "1s of N in SiMe3(NMe2), bonded to 2 C and Si, and to W of the surface; counted from free SiMe3(NMe2)'s N bonded to 2 C and Si; its sort is unchecked against measurements", "r²SCAN": 0.8, "RPBE": 0.61, "PBEsol": 0.75}, {"member": "bare Ir(111)", "note": "1s of N in SiMe3(NMe2), bonded to 2 C and Si, and to Ir of the surface; counted from free SiMe3(NMe2)'s N bonded to 2 C and Si; its sort is unchecked against measurements", "r²SCAN": 0.91, "RPBE": 0.78, "PBEsol": 0.96}, {"member": "bare Pt(111)", "note": "1s of N in SiMe3(NMe2), bonded to 2 C and Si, and to Pt of the surface; counted from free SiMe3(NMe2)'s N bonded to 2 C and Si; its sort is unchecked against measurements", "r²SCAN": 0.92, "RPBE": 0.76, "PBEsol": 0.96}], "agreement": {"margin": 0.1, "all methods": {"on_each_member's_sign": {"agree": 10, "disagree": 0, "too_close_to_tell": 1}, "on_each_pair's_order": {"agree": 40, "disagree": 0, "too_close_to_tell": 15}}, "RPBE against r²SCAN": {"on_each_member's_sign": {"agree": 10, "disagree": 0, "too_close_to_tell": 1}, "on_each_pair's_order": {"agree": 44, "disagree": 0, "too_close_to_tell": 11}, "mean_difference": -0.155, "mean_absolute_difference_as_percent_of_the_mean_size": 25.3, "mean_absolute_difference_in_changes_between_members_as_percent_of_their_mean_size": 10.9}, "PBEsol against r²SCAN": {"on_each_member's_sign": {"agree": 10, "disagree": 0, "too_close_to_tell": 1}, "on_each_pair's_order": {"agree": 41, "disagree": 0, "too_close_to_tell": 14}, "mean_difference": 0.00455, "mean_absolute_difference_as_percent_of_the_mean_size": 7.3, "mean_absolute_difference_in_changes_between_members_as_percent_of_their_mean_size": 19.0}}}, {"quantity": "C 1s binding energy from the Fermi level, in eV", "methods_and_checks": ["Plane-wave PAW DFT in VASP 6.6.1, as the difference of total energies with and without a core hole, corrected on a surface for the hole's periodic images. Each functional takes the same structure, which r²SCAN+rVV10 in our DFT code relaxed, mostly from a learned potential's proposal. Each element's binding energies are tied to one measured line, so the functionals' agreement on their size shows little, and it's their changes between members that test them. The runs have a frozen core, and on our test molecules r²SCAN's 2p shifts of Al, Si, P and S were on average 6 to 7% larger than all-electron PySCF's, by up to 0.6 eV, and some metals' were off by as large a share or more. A small shift whose initial- and final-state parts nearly cancel can be off by a larger one. A member with unlike atoms of an element gives the sort that its note names. Unless the quantity names an element, that atom can be of another element from one member to the next, as the one that binds comes first. Outside metals each face has its own zero, its vacuum level, so a change of binding energy between faces includes that of their potentials, and spectra wouldn't show it as it stands. Members can differ in their site and coverage, and their own records have the known errors."], "members": [{"member": "bare Al(111)", "note": "1s of C in SiMe3(NMe2), bonded to 3 H and N; its own record has a doubt; its sort is unchecked against measurements. With a hole in every cell the work function is under 2 eV, so the species probably draws too many electrons.", "r²SCAN": 286.46, "RPBE": 286.38, "PBEsol": 286.34}, {"member": "bare Co(0001)", "note": "1s of C in SiMe3(NMe2), bonded to 3 H and N; its sort is unchecked against measurements", "r²SCAN": 285.53, "RPBE": 285.51, "PBEsol": 285.41}, {"member": "bare Cu(111)", "note": "1s of C in SiMe3(NMe2), bonded to 3 H and N; its sort is unchecked against measurements", "r²SCAN": 285.58, "RPBE": 285.56, "PBEsol": 285.45}, {"member": "bare Mo(110)", "note": "1s of C in SiMe3(NMe2), bonded to 3 H and N; its sort is unchecked against measurements", "r²SCAN": 285.88, "RPBE": 285.81, "PBEsol": 285.75}, {"member": "bare Ru(0001)", "note": "1s of C in SiMe3(NMe2), bonded to 3 H and N; its sort is unchecked against measurements", "r²SCAN": 285.54, "RPBE": 285.47, "PBEsol": 285.38}, {"member": "bare Rh(111)", "note": "1s of C in SiMe3(NMe2), bonded to 3 H and N; its sort is unchecked against measurements", "r²SCAN": 285.41, "RPBE": 285.35, "PBEsol": 285.24}, {"member": "bare Pd(111)", "note": "1s of C in SiMe3(NMe2), bonded to 3 H and N; its sort is unchecked against measurements", "r²SCAN": 285.15, "RPBE": 285.13, "PBEsol": 285.02}, {"member": "bare Ta(110)", "note": "1s of C in SiMe3(NMe2), bonded to 3 H and Si; its own record has a doubt; its sort is unchecked against measurements. With a hole in every cell the work function is under 2 eV, so the species probably draws too many electrons.", "r²SCAN": 285.31, "RPBE": 285.23, "PBEsol": 285.23}, {"member": "bare W(110)", "note": "1s of C in SiMe3(NMe2), bonded to 3 H and N; its sort is unchecked against measurements", "r²SCAN": 285.74, "RPBE": 285.69, "PBEsol": 285.64}, {"member": "bare Ir(111)", "note": "1s of C in SiMe3(NMe2), bonded to 3 H and N; its sort is unchecked against measurements", "r²SCAN": 285.1, "RPBE": 285.1, "PBEsol": 285.03}, {"member": "bare Pt(111)", "note": "1s of C in SiMe3(NMe2), bonded to 3 H and N; its sort is unchecked against measurements", "r²SCAN": 284.96, "RPBE": 284.97, "PBEsol": 284.89}]}, {"quantity": "shift from free SiMe3(NMe2)'s C bonded to 3 H and N, in eV", "methods_and_checks": ["Plane-wave PAW DFT in VASP 6.6.1, as the difference of total energies with and without a core hole, corrected on a surface for the hole's periodic images. Each functional takes the same structure, which r²SCAN+rVV10 in our DFT code relaxed, mostly from a learned potential's proposal. Each element's binding energies are tied to one measured line, so the functionals' agreement on their size shows little, and it's their changes between members that test them. The runs have a frozen core, and on our test molecules r²SCAN's 2p shifts of Al, Si, P and S were on average 6 to 7% larger than all-electron PySCF's, by up to 0.6 eV, and some metals' were off by as large a share or more. A small shift whose initial- and final-state parts nearly cancel can be off by a larger one. A member with unlike atoms of an element gives the sort that its note names. Unless the quantity names an element, that atom can be of another element from one member to the next, as the one that binds comes first. Outside metals each face has its own zero, its vacuum level, so a change of binding energy between faces includes that of their potentials, and spectra wouldn't show it as it stands. Members can differ in their site and coverage, and their own records have the known errors."], "members": [{"member": "bare Al(111)", "note": "1s of C in SiMe3(NMe2), bonded to 3 H and N; counted from free SiMe3(NMe2)'s C bonded to 3 H and N; its own record has a doubt; its sort is unchecked against measurements. With a hole in every cell the work function is under 2 eV, so the species probably draws too many electrons.", "r²SCAN": -0.63, "RPBE": -0.74, "PBEsol": -0.7}, {"member": "bare Co(0001)", "note": "1s of C in SiMe3(NMe2), bonded to 3 H and N; counted from free SiMe3(NMe2)'s C bonded to 3 H and N; its sort is unchecked against measurements", "r²SCAN": -0.62, "RPBE": -0.79, "PBEsol": -0.63}, {"member": "bare Cu(111)", "note": "1s of C in SiMe3(NMe2), bonded to 3 H and N; counted from free SiMe3(NMe2)'s C bonded to 3 H and N; its sort is unchecked against measurements", "r²SCAN": -0.73, "RPBE": -0.92, "PBEsol": -0.78}, {"member": "bare Mo(110)", "note": "1s of C in SiMe3(NMe2), bonded to 3 H and N; counted from free SiMe3(NMe2)'s C bonded to 3 H and N; its sort is unchecked against measurements", "r²SCAN": -0.64, "RPBE": -0.83, "PBEsol": -0.65}, {"member": "bare Ru(0001)", "note": "1s of C in SiMe3(NMe2), bonded to 3 H and N; counted from free SiMe3(NMe2)'s C bonded to 3 H and N; its sort is unchecked against measurements", "r²SCAN": -0.57, "RPBE": -0.75, "PBEsol": -0.58}, {"member": "bare Rh(111)", "note": "1s of C in SiMe3(NMe2), bonded to 3 H and N; counted from free SiMe3(NMe2)'s C bonded to 3 H and N; its sort is unchecked against measurements", "r²SCAN": -0.62, "RPBE": -0.77, "PBEsol": -0.61}, {"member": "bare Pd(111)", "note": "1s of C in SiMe3(NMe2), bonded to 3 H and N; counted from free SiMe3(NMe2)'s C bonded to 3 H and N; its sort is unchecked against measurements", "r²SCAN": -0.73, "RPBE": -0.88, "PBEsol": -0.72}, {"member": "bare Ta(110)", "note": "1s of C in SiMe3(NMe2), bonded to 3 H and N; counted from free SiMe3(NMe2)'s C bonded to 3 H and N; its sort is unchecked against measurements", "r²SCAN": -0.42, "RPBE": -0.62, "PBEsol": -0.5}, {"member": "bare W(110)", "note": "1s of C in SiMe3(NMe2), bonded to 3 H and N; counted from free SiMe3(NMe2)'s C bonded to 3 H and N; its sort is unchecked against measurements", "r²SCAN": -0.5, "RPBE": -0.71, "PBEsol": -0.59}, {"member": "bare Ir(111)", "note": "1s of C in SiMe3(NMe2), bonded to 3 H and N; counted from free SiMe3(NMe2)'s C bonded to 3 H and N; its sort is unchecked against measurements", "r²SCAN": -0.5, "RPBE": -0.63, "PBEsol": -0.47}, {"member": "bare Pt(111)", "note": "1s of C in SiMe3(NMe2), bonded to 3 H and N; counted from free SiMe3(NMe2)'s C bonded to 3 H and N; its sort is unchecked against measurements", "r²SCAN": -0.41, "RPBE": -0.58, "PBEsol": -0.42}], "agreement": {"margin": 0.1, "all methods": {"on_each_member's_sign": {"agree": 11, "disagree": 0}, "on_each_pair's_order": {"agree": 26, "disagree": 0, "too_close_to_tell": 29}}, "RPBE against r²SCAN": {"on_each_member's_sign": {"agree": 11, "disagree": 0}, "on_each_pair's_order": {"agree": 28, "disagree": 0, "too_close_to_tell": 27}, "mean_difference": -0.168, "mean_absolute_difference_as_percent_of_the_mean_size": 29.0, "mean_absolute_difference_in_changes_between_members_as_percent_of_their_mean_size": 27.7}, "PBEsol against r²SCAN": {"on_each_member's_sign": {"agree": 11, "disagree": 0}, "on_each_pair's_order": {"agree": 27, "disagree": 0, "too_close_to_tell": 28}, "mean_difference": -0.0255, "mean_absolute_difference_as_percent_of_the_mean_size": 6.0, "mean_absolute_difference_in_changes_between_members_as_percent_of_their_mean_size": 35.9}}}, {"quantity": "shift from free SiMe3(NMe2)'s C bonded to 3 H and Si, in eV", "methods_and_checks": ["Plane-wave PAW DFT in VASP 6.6.1, as the difference of total energies with and without a core hole, corrected on a surface for the hole's periodic images. Each functional takes the same structure, which r²SCAN+rVV10 in our DFT code relaxed, mostly from a learned potential's proposal. Each element's binding energies are tied to one measured line, so the functionals' agreement on their size shows little, and it's their changes between members that test them. The runs have a frozen core, and on our test molecules r²SCAN's 2p shifts of Al, Si, P and S were on average 6 to 7% larger than all-electron PySCF's, by up to 0.6 eV, and some metals' were off by as large a share or more. A small shift whose initial- and final-state parts nearly cancel can be off by a larger one. A member with unlike atoms of an element gives the sort that its note names. Unless the quantity names an element, that atom can be of another element from one member to the next, as the one that binds comes first. Outside metals each face has its own zero, its vacuum level, so a change of binding energy between faces includes that of their potentials, and spectra wouldn't show it as it stands. Members can differ in their site and coverage, and their own records have the known errors."], "members": [{"member": "bare Al(111)", "note": "1s of C in SiMe3(NMe2), bonded to 3 H and Si; counted from free SiMe3(NMe2)'s C bonded to 3 H and Si; its own record has a doubt; its sort is unchecked against measurements. With a hole in every cell the work function is under 2 eV, so the species probably draws too many electrons.", "r²SCAN": -0.51, "RPBE": -0.62, "PBEsol": -0.59}, {"member": "bare Co(0001)", "note": "1s of C in SiMe3(NMe2), bonded to 3 H and Si; counted from free SiMe3(NMe2)'s C bonded to 3 H and Si; its own record has a doubt; its sort is unchecked against measurements. With a hole in every cell the work function is under 2 eV, so the species probably draws too many electrons.", "r²SCAN": -0.6, "RPBE": -0.75, "PBEsol": -0.6}, {"member": "bare Cu(111)", "note": "1s of C in SiMe3(NMe2), bonded to 3 H and Si; counted from free SiMe3(NMe2)'s C bonded to 3 H and Si; its own record has a doubt; its sort is unchecked against measurements. With a hole in every cell the work function is under 2 eV, so the species probably draws too many electrons.", "r²SCAN": -0.68, "RPBE": -0.86, "PBEsol": -0.73}, {"member": "bare Mo(110)", "note": "1s of C in SiMe3(NMe2), bonded to 3 H and Si; counted from free SiMe3(NMe2)'s C bonded to 3 H and Si; its sort is unchecked against measurements", "r²SCAN": -0.63, "RPBE": -0.81, "PBEsol": -0.65}, {"member": "bare Ru(0001)", "note": "1s of C in SiMe3(NMe2), bonded to 3 H and Si; counted from free SiMe3(NMe2)'s C bonded to 3 H and Si (the one at 289.62 eV in r²SCAN, 1.88 Å from its heavy neighbour); its own record has a doubt; its sort is unchecked against measurements. With a hole in every cell the work function is under 2 eV, so the species probably draws too many electrons. Of its like atoms that share a line, only the one with the hole gives the shift. They differ in the gas, so a step to another member can include a change of atom.", "r²SCAN": 0.56, "RPBE": 0.3, "PBEsol": 0.47}, {"member": "bare Rh(111)", "note": "1s of C in SiMe3(NMe2), bonded to 3 H and Si; counted from free SiMe3(NMe2)'s C bonded to 3 H and Si; its sort is unchecked against measurements", "r²SCAN": -0.54, "RPBE": -0.69, "PBEsol": -0.56}, {"member": "bare Pd(111)", "note": "1s of C in SiMe3(NMe2), bonded to 3 H and Si; counted from free SiMe3(NMe2)'s C bonded to 3 H and Si (the one at 289.62 eV in r²SCAN, 1.88 Å from its heavy neighbour); its sort is unchecked against measurements. Of its like atoms that share a line, only the one with the hole gives the shift. They differ in the gas, so a step to another member can include a change of atom.", "r²SCAN": -0.65, "RPBE": -0.81, "PBEsol": -0.66}, {"member": "bare Ta(110)", "note": "1s of C in SiMe3(NMe2), bonded to 3 H and Si; counted from free SiMe3(NMe2)'s C bonded to 3 H and Si (the one at 289.62 eV in r²SCAN, 1.88 Å from its heavy neighbour); its own record has a doubt; its sort is unchecked against measurements. With a hole in every cell the work function is under 2 eV, so the species probably draws too many electrons. Of its like atoms that share a line, only the one with the hole gives the shift. They differ in the gas, so a step to another member can include a change of atom.", "r²SCAN": 0.57, "RPBE": 0.29, "PBEsol": 0.42}, {"member": "bare W(110)", "note": "1s of C in SiMe3(NMe2), bonded to 3 H and Si; counted from free SiMe3(NMe2)'s C bonded to 3 H and Si (the one at 289.62 eV in r²SCAN, 1.88 Å from its heavy neighbour); its own record has a doubt; its sort is unchecked against measurements. With a hole in every cell the work function is under 2 eV, so the species probably draws too many electrons. Of its like atoms that share a line, only the one with the hole gives the shift. They differ in the gas, so a step to another member can include a change of atom.", "r²SCAN": 0.49, "RPBE": 0.2, "PBEsol": 0.34}, {"member": "bare Ir(111)", "note": "1s of C in SiMe3(NMe2), bonded to 3 H and Si; counted from free SiMe3(NMe2)'s C bonded to 3 H and Si; its sort is unchecked against measurements", "r²SCAN": -0.36, "RPBE": -0.49, "PBEsol": -0.36}, {"member": "bare Pt(111)", "note": "1s of C in SiMe3(NMe2), bonded to 3 H and Si; counted from free SiMe3(NMe2)'s C bonded to 3 H and Si; its sort is unchecked against measurements", "r²SCAN": -0.29, "RPBE": -0.44, "PBEsol": -0.3}], "agreement": {"margin": 0.1, "all methods": {"on_each_member's_sign": {"agree": 11, "disagree": 0}, "on_each_pair's_order": {"agree": 38, "disagree": 0, "too_close_to_tell": 17}}, "RPBE against r²SCAN": {"on_each_member's_sign": {"agree": 11, "disagree": 0}, "on_each_pair's_order": {"agree": 41, "disagree": 0, "too_close_to_tell": 14}, "mean_difference": -0.185, "mean_absolute_difference_as_percent_of_the_mean_size": 34.7, "mean_absolute_difference_in_changes_between_members_as_percent_of_their_mean_size": 12.6}, "PBEsol against r²SCAN": {"on_each_member's_sign": {"agree": 11, "disagree": 0}, "on_each_pair's_order": {"agree": 38, "disagree": 0, "too_close_to_tell": 17}, "mean_difference": -0.0527, "mean_absolute_difference_as_percent_of_the_mean_size": 9.9, "mean_absolute_difference_in_changes_between_members_as_percent_of_their_mean_size": 11.5}}}, {"quantity": "shift from the substrate's own line, of a surface atom that the species has changed, in eV", "methods_and_checks": ["Plane-wave PAW DFT in VASP 6.6.1, as the difference of total energies with and without a core hole, corrected on a surface for the hole's periodic images. Each functional takes the same structure, which r²SCAN+rVV10 in our DFT code relaxed, mostly from a learned potential's proposal. Each element's binding energies are tied to one measured line, so the functionals' agreement on their size shows little, and it's their changes between members that test them. The runs have a frozen core, and on our test molecules r²SCAN's 2p shifts of Al, Si, P and S were on average 6 to 7% larger than all-electron PySCF's, by up to 0.6 eV, and some metals' were off by as large a share or more. A small shift whose initial- and final-state parts nearly cancel can be off by a larger one. A member with unlike atoms of an element gives the sort that its note names. Unless the quantity names an element, that atom can be of another element from one member to the next, as the one that binds comes first. Outside metals each face has its own zero, its vacuum level, so a change of binding energy between faces includes that of their potentials, and spectra wouldn't show it as it stands. Members can differ in their site and coverage, and their own records have the known errors."], "members": [{"member": "bare Al(111)", "note": "2p3/2 of surface Al bonded to 6 Al, and to N of the species; its sort is unchecked against measurements", "r²SCAN": 0.48, "RPBE": 0.51, "PBEsol": 0.51}, {"member": "bare Co(0001)", "note": "2p3/2 of surface Co bonded to 9 Co, and to N of the species; its own record has a doubt; its sort is unchecked against measurements", "r²SCAN": -0.15, "RPBE": -0.22, "PBEsol": -0.21}, {"member": "bare Cu(111)", "note": "2p3/2 of surface Cu bonded to 9 Cu, and to N of the species; its sort is unchecked against measurements", "r²SCAN": -0.42, "RPBE": -0.43, "PBEsol": -0.44}, {"member": "bare Mo(110)", "note": "3d5/2 of surface Mo bonded to 10 Mo, and to N of the species; its sort is unchecked against measurements", "r²SCAN": -0.09, "RPBE": -0.12, "PBEsol": -0.1}, {"member": "bare Ru(0001)", "note": "3d5/2 of surface Ru bonded to 9 Ru, and to N of the species; its sort is unchecked against measurements", "r²SCAN": -0.25, "RPBE": -0.24, "PBEsol": -0.2}, {"member": "bare Rh(111)", "note": "3d5/2 of surface Rh bonded to 9 Rh, and to N of the species; its sort is unchecked against measurements", "r²SCAN": -0.19, "RPBE": -0.23, "PBEsol": -0.22}, {"member": "bare Pd(111)", "note": "3d5/2 of surface Pd bonded to 9 Pd, and to N of the species; its sort is unchecked against measurements", "r²SCAN": 0.01, "RPBE": -0.03, "PBEsol": 0.0}, {"member": "bare Ta(110)", "note": "4f7/2 of surface Ta bonded to 10 Ta, and to N of the species; its sort is unchecked against measurements", "r²SCAN": 0.74, "RPBE": 0.7, "PBEsol": 0.71}, {"member": "bare W(110)", "note": "4f7/2 of surface W bonded to 10 W, and to N of the species; its sort is unchecked against measurements", "r²SCAN": -0.1, "RPBE": -0.1, "PBEsol": -0.09}, {"member": "bare Ir(111)", "note": "4f7/2 of surface Ir bonded to 9 Ir, and to N of the species; its sort is unchecked against measurements", "r²SCAN": -0.26, "RPBE": -0.27, "PBEsol": -0.25}, {"member": "bare Pt(111)", "note": "4f7/2 of surface Pt bonded to 9 Pt, and to N of the species; its sort is unchecked against measurements", "r²SCAN": 0.04, "RPBE": -0.02, "PBEsol": -0.01}], "agreement": {"margin": 0.1, "all methods": {"on_each_member's_sign": {"agree": 7, "disagree": 0, "too_close_to_tell": 4}, "on_each_pair's_order": {"agree": 38, "disagree": 0, "too_close_to_tell": 17}}, "RPBE against r²SCAN": {"on_each_member's_sign": {"agree": 7, "disagree": 0, "too_close_to_tell": 4}, "on_each_pair's_order": {"agree": 39, "disagree": 0, "too_close_to_tell": 16}, "mean_difference": -0.0236, "mean_absolute_difference_as_percent_of_the_mean_size": 12.5, "mean_absolute_difference_in_changes_between_members_as_percent_of_their_mean_size": 9.8}, "PBEsol against r²SCAN": {"on_each_member's_sign": {"agree": 7, "disagree": 0, "too_close_to_tell": 4}, "on_each_pair's_order": {"agree": 38, "disagree": 0, "too_close_to_tell": 17}, "mean_difference": -0.01, "mean_absolute_difference_as_percent_of_the_mean_size": 11.4, "mean_absolute_difference_in_changes_between_members_as_percent_of_their_mean_size": 10.7}}}]}